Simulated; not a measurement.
{"formula": "Tl2ScPuSe4", "space_group": "P2/m", "property": "orbital make-up of the electronic states", "method": {"name": "r²SCAN+rVV10, with Löwdin's projections of the states", "program": "our DFT code", "known_error": "In our tests on 61 crystals, our DFT code and VASP agreed within 0.05 eV on a centre and 1 point on a share nine times in ten, but another choice of orbitals often changes a share by 10 to 60% of itself, and typically moves a centre by 0.1 eV, or by 0.3 for an early metal's d and 0.7 for a metal's p."}, "notes": ["Our DFT code projects the states on free atoms' orbitals, made orthogonal by Löwdin's method, and our own script averages over energy, so counts and shares are approximate.", "A shell's centre is the mean energy of the middle 80% of its filled states, over all its element's atoms, and its marks are the means around their 10% and 90% points. Its count includes its share of the bonds, so a formally empty shell has one too.", "Energies are from the valence-band top, and states are counted down to −12 eV, or −17 for Tl 6s, Tl 6p, Sc 3d, Pu 6d and Se 4p. A shell may have gaps between its marks, so its centre is a mean and needn't be a level. Weight in a distant band can pull a mark far out, and the centre too.", "In reality the 5f states of Pu are much changed by spin–orbit coupling and by correlation, which are left out, so their figures are only a rough guide.", "The shares of the highest filled and the lowest empty state are means over any states that are degenerate with them. Those within 0.3 eV can differ, since a flatter band nearby can outweigh that state.", "The rest of the states lies in shells that aren't named, such as most elements' outer s, or in no orbital, as between the atoms. Most metals' empty p shells aren't projected on, so their neighbours' counts and shares take in part of that weight.", "The d shells of Sc and Pu are wide enough to take in part of the neighbours' states, so their weight in the filled states can be too high.", "These states are calculated without spin–orbit coupling, which would split Se 4p and Tl 6p.", "The remaining notes are on the crystal's structure and ground state.", "A partly filled 5f shell has several states in r²SCAN, and a calculation can end in one that is up to 0.1 eV per atom above the lowest, with another gap and another ranking of the magnetic orders.", "r²SCAN puts the filled 5f levels of plutonium too high and the empty ones too low, so the real gap may be much wider than r²SCAN's.", "With spin–orbit coupling a gap in r²SCAN+rVV10 is usually too narrow, so it needn't be nearer the real one than the gap without.", "r²SCAN+rVV10 can choose the wrong magnetic order, or give one to a crystal that really has none."], "caution": "The crystal's structure or ground state is in some doubt; see the notes after the results.", "structure": {"cell": {"a": 7.142, "b": 4.074, "c": 7.969, "beta": 106.84}, "sites": [["Tl", "1a", 0, 0, 0], ["Tl", "1e", 0.5, 0.5, 0], ["Sc", "1f", 0, 0.5, 0.5], ["Pu", "1g", 0.5, 0, 0.5], ["Se", "2m", 0.2172, 0, 0.6984], ["Se", "2n", 0.2479, 0.5, 0.2946]], "relaxed_in": "r²SCAN+rVV10", "starting_structure": "a calculated one from the Alexandria database"}, "values": {"filled_shells": {"Tl 6s": {"electrons_per_atom": 1.9, "centre_eV": -4.98, "lower_mark_eV": -6.5, "upper_mark_eV": -1.5}, "Tl 6p": {"electrons_per_atom": 0.9, "centre_eV": null, "lower_mark_eV": null, "upper_mark_eV": -2.1}, "Sc 3d": {"electrons_per_atom": 1.6, "centre_eV": null, "lower_mark_eV": null, "upper_mark_eV": -1.4}, "Pu 6d": {"electrons_per_atom": 2.1, "centre_eV": null, "lower_mark_eV": null, "upper_mark_eV": -1.8}, "Pu 5f": {"electrons_per_atom": 5.3, "centre_eV": -0.63, "lower_mark_eV": -1.9, "upper_mark_eV": -0.1}, "Se 4p": {"electrons_per_atom": 4.6, "centre_eV": -2.7, "lower_mark_eV": -4.5, "upper_mark_eV": -1.4}}, "shares_within_0.3_eV_of_the_valence_band_top_percent": {"Pu 5f": 90, "Se 4p": 7, "Sc 3d": 1, "Pu 6d": 1, "the rest": 1}, "shares_within_0.3_eV_of_the_conduction_band_bottom_percent": {"Pu 5f": 82, "Se 4p": 6, "Sc 3d": 4, "Tl 6p": 3, "Pu 6d": 3, "the rest": 2}, "shares_of_the_highest_filled_state_percent": {"Pu 5f": 97, "Se 4p": 2}, "shares_of_the_lowest_empty_state_percent": {"Pu 5f": 85, "Sc 3d": 9, "Se 4p": 2, "Tl 6p": 2, "the rest": 2}}, "ground_state": {"method": "r²SCAN+rVV10", "program": "our DFT code", "energy_above_hull_meV_per_atom": 13, "magnetic_order": "antiferromagnetic"}, "notes_on_the_results": {"notes": ["Part of Tl 6p lies far down, among the s bands, which pull its lower mark down to −12.9 eV, and can pull its centre too, which comes out at −4.83 eV, so neither is given as a value.", "Part of Sc 3d lies far down, among the s bands, which pull its lower mark down to −8.1 eV, and can pull its centre too, which comes out at −2.75 eV, so neither is given as a value.", "Part of Pu 6d lies far down, among the s bands, which pull its lower mark down to −13.0 eV, and can pull its centre too, which comes out at −4.81 eV, so neither is given as a value.", "The remaining notes are on the crystal's structure and ground state.", "The ground state's moments on plutonium are the spins alone, without the orbital moments that spin–orbit coupling brings. The real moments on plutonium, and their order, may be quite different, or they may vanish."]}, "run_times": {"this_property": ["Our DFT code, r²SCAN+rVV10 single point with density of states (16 atoms, 84 k-points, 448-point k-mesh for the density of states, spin-polarised): 4.0 min on 16 vCPUs (Intel Xeon)."]}}